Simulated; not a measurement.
{"formula": "CuSbF7", "space_group": "Imma", "property": "electronic permittivity and Born charges", "method": {"name": "HSE06 perturbation theory, with the ions held, on the structure from r²SCAN, in its magnetic order", "program": "dft", "known_error": "In our tests of HSE06 on 15 magnetic insulators, beside four in which it gave no value or didn't finish, the electronic permittivity was typically 6% from the measured one, and no crystal's mean error was much over 10%, except in two compounds of Eu, whose values were 20 and 51% too high."}, "notes": ["The indices and the reflectance, at normal incidence, hold well below the gap and above the vibrations, and the polarisability is by Clausius and Mossotti's relation. A single permittivity is a mean over directions, and the single index and the reflectance follow from the mean electronic permittivity. The principal indices are listed lowest first, and the birefringence is their spread.", "Tensors have x along a and y in the plane of a and b, and a Born tensor is that of the atom at its site's listed position, with a row for each direction of the field. An element's sites are numbered in the structure's order.", "The structure's stability wasn't tested in HSE06.", "The values leave out spin–orbit coupling.", "The remaining notes are on the crystal's structure and ground state.", "r²SCAN can choose the wrong magnetic order, or give one to a crystal that really has none."], "caution": "The crystal's structure or ground state is in some doubt; see the notes after the results.", "values": {"electronic_permittivity": 1.97, "refractive_index": 1.4, "principal_refractive_indices": [1.38, 1.405, 1.425], "birefringence": 0.045, "reflectance_below_the_gap": 0.028, "electronic_polarisability_Å3_per_formula_unit": 8.23, "electronic_permittivity_tensor": [[2.03, 0, 0], [0, 1.97, 0], [0, 0, 1.9]], "born_charges_e": [{"site": "Cu", "mean": 2.29, "tensor": [[2.66, 0, 0.21], [0, 2.32, 0], [0.17, 0, 1.88]]}, {"site": "Sb", "mean": 4.06, "tensor": [[4.08, 0, 0], [0, 4.31, 0.38], [0, 0.68, 3.78]]}, {"site": "F1", "mean": -1.02, "tensor": [[-1.87, 0, 0], [0, -0.63, 0], [0, 0, -0.56]]}, {"site": "F2", "mean": -0.75, "tensor": [[-0.63, 0, 0], [0, -0.63, 0.04], [0, 0.03, -0.99]]}, {"site": "F3", "mean": -0.96, "tensor": [[-0.9, -0.42, -0.21], [-0.4, -1.19, -0.35], [-0.21, -0.37, -0.78]]}]}, "structure": {"cell": {"a": 7.037, "b": 11.233, "c": 7.137}, "sites": [["Cu", "4c", 0.25, 0.25, 0.25], ["Sb", "4a", 0, 0, 0], ["F", "4e", 0, 0.25, 0.3262], ["F", "8h", 0, 0.0389, 0.7464], ["F", "16j", 0.1912, 0.1182, 0.0459]], "relaxed_in": "r²SCAN", "starting_structure": "a guess, made by putting other elements into another crystal's structure, and relaxing or resizing it with learned potentials"}, "ground_state": {"method": "r²SCAN", "program": "dft", "energy_above_hull_meV_per_atom": 0, "magnetic_order": "antiferromagnetic"}, "notes_on_the_results": {"notes": ["The remaining notes are on the crystal's structure and ground state.", "Without a U, the gap in r²SCAN of a compound with moments on an open d shell can be several times too narrow."]}, "run_times": {"this_property": ["HSE06 single point (18 atoms, 16 k-points, spin-polarised): 29 s on 16 vCPUs (AMD EPYC).", "HSE06 DFPT permittivity and Born charges with their ground state (18 atoms, 16 k-points, further k-points of its own for the field's response, spin-polarised): 3.7 min on 32 vCPUs (AMD EPYC).", "Together these used 2.1 vCPU-hours."]}}